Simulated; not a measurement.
{"formula": "Mo3S4", "space_group": "P-1", "property": "magnetic ordering temperature, exchange couplings and magnons", "method": {"name": "r²SCAN linear response, with a classical Monte Carlo", "program": "The DFT code and UppASD 6.0.2"}, "notes": ["The spins are turned slightly, with all the electrons free to relax, and the energy is mapped on E = −Σ J e·e over pairs of unit vectors, so a positive J favours parallel spins.", "The model leaves out anisotropy, which can hold a collinear order against a small gain.", "The Curie–Weiss temperature is much rougher than an ordering temperature, and can have the wrong sign where couplings compete.", "A coupling's neighbours are the number of such pairs that an atom of its first site has, on average.", "An element's sites are numbered as they come in the structure.", "The remaining notes are on the crystal's structure and ground state.", "The measured crystal that matches it was made under high pressure, and may be only metastable at normal pressure.", "A real form can lie above another if it is made at high pressure or temperature. DFT can also misrank two forms, as r²SCAN puts rutile above anatase, and hcp Co above bcc."], "caution": "Some of these results are doubtful; see the notes after them.", "structure": {"cell": {"a": 6.394, "b": 6.652, "c": 6.832, "alpha": 104.17, "beta": 117.54, "gamma": 103.95}, "sites": [["Mo", "2i", 0.0156, 0.0137, 0.3075], ["Mo", "2i", 0.2875, 0.5017, 0.0057], ["Mo", "2i", 0.4429, 0.9815, 0.6766], ["S", "2i", 0.0115, 0.7051, 0.4301], ["S", "2i", 0.0579, 0.7689, 0.9769], ["S", "2i", 0.4475, 0.2143, 0.0324], ["S", "2i", 0.4623, 0.2789, 0.5465]], "relaxed_in": "r²SCAN", "starting_structure": "a measured one from the Crystallography Open Database"}, "values": {"neel_temperature_K": null, "mean_field_temperature_K": null, "curie_weiss_temperature_K": 6.9, "model_keeps_the_order": false, "magnon_bandwidth_meV": null, "mean_spins_with_what_they_induce_μB": {"Mo2": 0.46}, "chief_couplings": [{"pair": "Mo2–Mo2", "distance_Å": 2.76, "neighbours": 1, "spins": "parallel", "J_meV": 5.34}, {"pair": "Mo2–Mo2", "distance_Å": 3.64, "neighbours": 1, "spins": "opposed", "J_meV": 0.67}, {"pair": "Mo2–Mo2", "distance_Å": 6.39, "neighbours": 2, "spins": "opposed", "J_meV": 0.38}, {"pair": "Mo2–Mo2", "distance_Å": 6.98, "neighbours": 2, "spins": "opposed", "J_meV": -1.13}, {"pair": "Mo2–Mo2", "distance_Å": 8.04, "neighbours": 1, "spins": "opposed", "J_meV": -0.9}, {"pair": "Mo2–Mo2", "distance_Å": 8.04, "neighbours": 2, "spins": "parallel", "J_meV": 0.06}, {"pair": "Mo2–Mo2", "distance_Å": 8.29, "neighbours": 2, "spins": "parallel", "J_meV": 0.44}, {"pair": "Mo2–Mo2", "distance_Å": 9.15, "neighbours": 1, "spins": "opposed", "J_meV": -0.61}]}, "ground_state": {"method": "r²SCAN", "program": "dft", "energy_above_hull_meV_per_atom": 74, "magnetic_order": "antiferromagnetic"}, "notes_on_the_results": {"notes": ["In this calculation it is a metal.", "All of one atom's couplings add up to: Mo2 +9.71 meV. In such a sum each counts as positive where it favours this order. The model fades them out between 12 and 24 Å, and each sum is of the faded ones, though the chief couplings are given whole. In the model, parallel spins lie 4.0 meV per spin above this order, with the structure held.", "Cooled in UppASD, the model ends in a spiral or canted state, 0.55 meV per spin below this order. That gain is 10.2% of the cooled state's energy. In that state the Mo2–Mo2 pairs at 6.39 Å that are opposed in this order have a mean cosine of +0.99, and the Mo2–Mo2 pairs at 8.29 Å that are parallel in this order have a mean cosine of −0.71.", "In a classical Monte Carlo (UppASD) the cooled state orders at 23 K, against 42 K in mean field. Since that state isn't the collinear order that was calculated, neither of its temperatures is given as a value. Couplings from small turns may not hold so far from the calculated order, so they suggest only that turning some spins would lower it. Moments this small change their size as they turn, which the model leaves out, so the temperatures may be wrong by a factor of two or more.", "The response is on a k-mesh of 216 points, with a smearing of 0.1 eV.", "A metal's distant couplings converge slowly. In our test on 142 metals of up to 16 atoms, by the force theorem, a k-mesh 1.5 times as fine, with the couplings faded out by 36 Å, changed the mean-field temperature by a median 1%. It changed those stiffnesses and magnon speeds that we would give as values by a median 3%, and one in ten by over 14%, and it reversed the order's stability against small turns in 9 of the metals.", "The remaining notes are on the crystal's structure and ground state.", "Another structure of this formula, a measured one (COD 1539033) in space group R-3, lies 23 meV per atom below the crystal.", "DFT often gives a metal weak moments that the real one lacks, so this one's may not be real."]}, "run_times": {"this_property": ["r²SCAN single point (28 atoms, 36 k-points, spin-polarised, light settings): 22 s on 16 vCPUs (Intel Xeon).", "r²SCAN single point with exchange couplings (28 atoms, 216 k-points, spin-polarised): 40 min on 16 vCPUs (Intel Xeon).", "UppASD, classical Heisenberg Monte Carlo temperature scan with the model's ground state (4 spins and 1,010 couplings per cell, supercells of some thousands of spins): 5.4 min on 2 vCPUs (AMD EPYC).", "Together these used 11 vCPU-hours."]}}